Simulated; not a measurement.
{"formula": "CdI2", "space_group": "P-3m1", "property": "Seebeck coefficient against doping and temperature", "of": {"carriers": "electrons"}, "method": {"name": "Boltzmann equation at a constant relaxation time, on HSE06's bands with spin–orbit coupling, as our own script fitted them to its levels and r²SCAN's", "program": "The DFT code and BoltzTraP2 26.3.1", "known_error": "In our only tests with gaps over 1 eV in r²SCAN, on three oxides and TiCoSb, whose gaps reach 2.2 eV, it fell short of all 14 measured coefficients, typically by a third."}, "notes": ["BoltzTraP2 interpolated the bands from 80 k-points that symmetry leaves distinct, and misses further points near the edges by about 6 meV.", "Each mass is that of one parabolic band with as many electrons and the same conductivity or Seebeck coefficient.", "The values without an axis are for grains of all orientations side by side.", "While one sign of carrier conducts, the coefficient depends on how the relaxation time changes with energy, and not on its length. The second set of values has scattering in proportion to the density of states, which in doped crystals missed measurements by more, nearly always falling short, and sometimes had the wrong sign.", "The highest power factor is sought among the dopings of 10¹⁷ to 10²¹ per cm³ that give the coefficient the carriers' own sign, and leave the Fermi level within 0.5 eV of the gap.", "Doping only moves the Fermi level in the static crystal's bands, which is crude at 10²¹ per cm³. Phonon drag and polarons are left out, and whether the crystal can be so doped or so heated isn't calculated.", "The remaining notes are on the crystal's structure and ground state.", "The gap of a halide in r²SCAN+rVV10 is typically 25 to 35% too narrow, by our tests.", "With spin–orbit coupling a gap in r²SCAN+rVV10 is usually too narrow, so it needn't be nearer the real one than the gap without."], "caution": "Some of these results are doubtful; see the notes after them.", "structure": {"cell": {"a": 4.247, "c": 20.691}, "sites": [["Cd", "1a", 0, 0, 0], ["Cd", "2d", "1/3", "2/3", 0.3331], ["I", "2c", 0, 0, 0.25], ["I", "2d", "1/3", "2/3", 0.5838], ["I", "2d", "1/3", "2/3", 0.9169]], "relaxed_in": "r²SCAN+rVV10", "starting_structure": "a calculated one from the Materials Project"}, "values": {"net_doping_per_cm3": [1e+18, 1e+19, 1e+20, 1e+21], "seebeck_coefficient_microvolt_per_K": {"300 K": [-522, -324, -138, -36], "600 K": [-603, -406, -213, -70], "900 K": [-656, -458, -264, -101]}, "seebeck_coefficient_with_scattering_by_density_of_states_microvolt_per_K": {"300 K": [-485, -290, -117, -15], "600 K": [-566, -368, -177, -33], "900 K": [-610, -412, -217, -52]}, "seebeck_coefficient_by_axis_microvolt_per_K": {"a": {"300 K": [-526, -329, -142, -37], "600 K": [-605, -407, -214, -71], "900 K": [-656, -458, -264, -102]}, "c": {"300 K": [-491, -293, -105, -30], "600 K": [-587, -390, -207, -66], "900 K": [-652, -455, -264, -95]}}, "conductivity_over_relaxation_time_1e18_per_ohm_m_s": {"300 K": [0.048, 0.48, 4.6, 41], "600 K": [0.045, 0.45, 4.4, 40], "900 K": [0.043, 0.43, 4.2, 38]}, "conductivity_over_relaxation_time_by_axis_1e18_per_ohm_m_s": {"a": {"300 K": [0.063, 0.63, 6.2, 54], "600 K": [0.061, 0.61, 6.0, 53], "900 K": [0.058, 0.58, 5.7, 51]}, "c": {"300 K": [0.018, 0.18, 1.4, 14], "600 K": [0.014, 0.14, 1.3, 13], "900 K": [0.013, 0.13, 1.2, 12]}}, "fermi_level_above_the_conduction_band_bottom_eV": {"300 K": [-0.09, -0.03, 0.05, 0.28], "600 K": [-0.24, -0.12, 0.01, 0.27], "900 K": [-0.41, -0.23, -0.04, 0.26]}, "conductivity_mass_in_electron_masses": {"300 K": [0.58, 0.59, 0.61, 0.69], "600 K": [0.62, 0.63, 0.64, 0.71], "900 K": [0.66, 0.66, 0.67, 0.74]}, "seebeck_mass_in_electron_masses": {"300 K": [1.2, 1.2, 1.2, 1.2], "600 K": [1.2, 1.2, 1.2, 1.2], "900 K": [1.2, 1.2, 1.2, 1.2]}, "highest_power_factor_over_relaxation_time_1e10_W_per_m_K2_s": {"300 K": 8.9, "600 K": 23, "900 K": 41}, "doping_at_that_power_factor_per_cm3": {"300 K": 8e+19, "600 K": 3e+20, "900 K": 5e+20}, "seebeck_coefficient_at_that_power_factor_microvolt_per_K": {"300 K": -155, "600 K": -128, "900 K": -138}, "gap_of_these_bands_eV": 2.81}, "ground_state": {"method": "r²SCAN+rVV10", "program": "dft", "energy_above_hull_meV_per_atom": 0, "magnetic_order": "none"}, "notes_on_the_results": {"notes": ["The bands are r²SCAN's, corrected by a fit to HSE06's own levels at 34 k-points. Near the edges the fit misses a point that is left out of it by about 2 meV, on average.", "The bands have a gap of 2.81 eV, against a gap of 2.34 eV in r²SCAN with spin–orbit coupling.", "Within 0.3 eV of their bottom, the conduction bands have minima at M (3 valleys) and at L (3 valleys, 0.14 eV higher). Valleys with a barrier of under 15 meV between them count as one.", "In so long a cell, one of the valleys that are listed at M and L may be only another's fold along c."]}, "run_times": {"this_property": ["r²SCAN single point, 2 runs (9 atoms): 7 s (36 k-points) and 17 s (162 k-points) on 4 vCPUs (AMD EPYC).", "r²SCAN single point with band energies, 3 runs (9 atoms, 36 k-points): from 12 s (bands at 22 k-points) to 16 s (bands at 34 k-points) on 4 vCPUs (AMD EPYC), summing to 41 s.", "r²SCAN+SOC single point with band energies, 3 runs (9 atoms, 36 k-points): from 19 s (bands at 24 k-points) to 30 s (bands at 76 k-points) on 16 vCPUs (Intel Xeon), summing to 68 s.", "r²SCAN+SOC single point with band energies, 2 runs (9 atoms, 36 k-points, bands at 4 k-points): 22 to 33 s each on 4 vCPUs (Intel Xeon).", "Gaussian-process model of a hybrid's correction to the bands, 3 runs: 1 to 2 s each on 4 vCPUs (AMD EPYC), summing to 5 s.", "HSE06+SOC single point with band energies, 3 runs (9 atoms, 16 k-points, light settings): from 49 s (bands at 9 k-points) to 2.9 min (bands at 12 k-points) on 32 vCPUs, summing to 5.6 min.", "BoltzTraP2, band interpolation and Boltzmann transport (9 atoms, 15 bands, 80 irreducible k-points): 6 s on 4 vCPUs (AMD EPYC).", "BoltzTraP2, band interpolation and search for valleys (9 atoms, 15 bands, 80 irreducible k-points): 3 s on 4 vCPUs (AMD EPYC).", "Together these used 3.4 vCPU-hours."]}}